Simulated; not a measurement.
{"series": "Quadrupole couplings: oxygen vacancies in amorphous In–Ga–Zn oxide (In:Ga:Zn = 1:2:1)", "what_changes": "the site", "about": "These values are gathered from the members' own records, and the series may have further members that aren't given here. A pair of members is compared in the methods that have both. The methods disagree on it if two put it in opposite orders, each by more than any stated margin, and it's otherwise too close to tell if one is within that margin. Signs are counted likewise. A percentage is null where the mean size is within the margin. Agreement between methods doesn't show that they're right.", "quantities": [{"quantity": "the size of ⁷¹Ga's C_Q at a metal with a share of the trapped electrons at charge 0, in MHz", "methods_and_checks": ["Plane-wave PAW DFT in VASP 6.6.1, with the potentials In_d, Ga_d_GW, Zn, O and H, at 450 eV, in a periodic amorphous cell of about 72 metal atoms, made self-consistent at the one k-point (¼, ¼, ¼). Each run begins with a rough one in PBEsol, which in a charged cell gives a BRMIX warning, as it starts from neutral atoms. Every run is a single point at a structure that r²SCAN relaxed in our DFT code, in a cell that a learned potential had quenched. A defect's structure is a minimum from a search about one site. It needn't be the lowest there, nor its charge the stable one. Its O are matched to the perfect film's by the least movement, which also names any vacant site, and a distance from the defect is from the nearest of that site and its H. r²SCAN and LAK are meta-GGAs, and HSE06 is a screened hybrid. A quadrupole coupling, as NMR sees it, is C_Q = eQV_zz/h, where V_zz is the largest principal value in size of the electric field gradient at the nucleus, with the atoms at rest and no spin. η is that tensor's asymmetry, from 0 to 1, and near 1 the sign of C_Q means little. Q is 2.85783 for ²H, −25.58 for ¹⁷O, 772 for ¹¹⁵In, 107 for ⁷¹Ga and 122 for ⁶⁷Zn, in mb (Pyykkö, Mol. Phys. 116, 1328, 2018), the last good to 8%. The cores are frozen, so their polarisation is left out. The atoms described are any H, any hydroxyl's O, the nearest metal to any H on metal and, where electrons are trapped, the nearby metal or pair of metals whose spheres gain most s electrons in r²SCAN. Beside an H, those must also match the metals that hold the electrons in our DFT code. If that leaves no O or no metal, the most changed one is added, which is that within 4 Å whose 1s level the defect moves most, up or down. Against PySCF's r²SCAN with all electrons in 11 small molecules, the gradients at In, Ga and Zn were on average 10 to 12% too small with the usual potentials, and 2 to 4% with semicore ones, which free the next s and p shells. With either they were about 4% too small at O, and 3% too large at H. In four cells of amorphous InGaZnO₄, semicore potentials raised In's by 10%, Ga's by 9% and Zn's by 4%. No value here is corrected for that. In five defects' cells with the usual potentials, a cutoff of 600 eV or four k-points moved an element's in r²SCAN by under 1% on average. No larger cell was tried, and no second code has repeated a film. Against seven measured couplings of Zn, Ga and O in crystalline oxides and hydroxides, r²SCAN's median miss was 20%, which misses our bar of 15%, LAK's 20% and HSE06's 18%. r²SCAN's were 20 to 26% too small at three Ga, 43% at the one Zn, and up to 17% too large at three O. With semicore potentials, which we tried afterwards, its median miss was 18%. We found none at In or H, or in a film."], "members": [{"member": "cell 1, site 118, Ga 32 (3 O)", "r²SCAN": 13.6, "LAK": 14.4}, {"r²SCAN": 25.8, "LAK": 26.8, "HSE06": 26.6}, {"member": "cell 1, site 136, Ga 45 (4 O)", "r²SCAN": 19.8, "LAK": 20.7, "HSE06": 20.6}, {"member": "cell 1, site 136, Ga 48 (3 O)", "r²SCAN": 27.6, "LAK": 28.6, "HSE06": 28.5}, {"note": "Its form leaves a lasting rearrangement of the film."}, {"member": "cell 2, site 124, Ga 19 (3 O)", "r²SCAN": 8.8, "LAK": 9.2, "HSE06": 9.2}, {"member": "cell 2, site 124, Ga 47 (3 O)", "r²SCAN": 17.1, "LAK": 17.3, "HSE06": 17.3}, {"member": "cell 2, site 80, Ga 42 (4 O)", "r²SCAN": 21.8, "LAK": 22.3, "HSE06": 22.4}, {"member": "cell 2, site 98, Ga 20 (3 O)", "r²SCAN": 16.2, "LAK": 17.6, "HSE06": 17.1}, {"member": "cell 3, site 106, Ga 22 (3 O)", "LAK": 23.0, "HSE06": 21.6}, {"member": "cell 3, site 118, Ga 49 (3 O)", "r²SCAN": 11.7, "LAK": 11.5, "HSE06": 12.1}, {"member": "cell 3, site 125, Ga 31 (3 O)", "r²SCAN": 6.2, "LAK": 6.7, "HSE06": 6.4}, {"member": "cell 3, site 125, Ga 40 (3 O)", "r²SCAN": 22.1, "LAK": 23.6, "HSE06": 23.2}, {"member": "cell 3, site 150, Ga 53 (3 O)", "note": "Its form leaves a lasting rearrangement of the film.", "r²SCAN": 7.0, "LAK": 7.1, "HSE06": 7.2}, {"member": "cell 4, site 139, Ga 29 (3 O)", "r²SCAN": 24.4, "LAK": 25.2, "HSE06": 25.2}, {"member": "cell 4, site 139, Ga 45 (3 O)", "r²SCAN": 21.2, "LAK": 22.5, "HSE06": 22.1}, {"member": "cell 4, site 81, Ga 26 (3 O)", "r²SCAN": 18.5, "LAK": 19.3, "HSE06": 19.0}, {"member": "cell 4, site 84, Ga 35 (3 O)", "r²SCAN": 23.3, "LAK": 23.9, "HSE06": 24.3}, {"member": "cell 4, site 84, Ga 53 (3 O)", "r²SCAN": 18.5, "LAK": 20.0, "HSE06": 19.6}, {"member": "cell 5, site 151, Ga 44 (3 O)", "r²SCAN": 21.7, "LAK": 22.8, "HSE06": 22.4}, {"member": "cell 5, site 161, Ga 31 (3 O)", "r²SCAN": 15.3, "LAK": 15.0, "HSE06": 16.2}, {"member": "cell 5, site 163, Ga 42 (3 O)", "r²SCAN": 26.1, "LAK": 27.1, "HSE06": 27.3}, {"member": "cell 6, site 110, Ga 41 (3 O)", "note": "Its form leaves a lasting rearrangement of the film.", "r²SCAN": 13.5, "LAK": 14.5}, {"member": "cell 6, site 119, Ga 25 (3 O)", "r²SCAN": 24.2, "LAK": 25.6, "HSE06": 25.3}, {"member": "cell 6, site 119, Ga 53 (3 O)", "r²SCAN": 16.1, "LAK": 16.7, "HSE06": 17.0}, {"member": "cell 6, site 138, Ga 26 (3 O)", "r²SCAN": 27.3, "LAK": 28.6, "HSE06": 28.4}, {"member": "cell 6, site 138, Ga 51 (3 O)", "r²SCAN": 15.2, "LAK": 16.4, "HSE06": 16.2}, {"member": "cell 6, site 161, Ga 32 (3 O)", "note": "Its form leaves a lasting rearrangement of the film.", "r²SCAN": 33.6, "LAK": 34.8, "HSE06": 35.0}, {"member": "cell 7, site 159, Ga 30 (3 O)", "r²SCAN": 21.8, "LAK": 22.8, "HSE06": 22.6}, {"member": "cell 7, site 159, Ga 45 (3 O)", "r²SCAN": 20.6, "LAK": 22.1, "HSE06": 21.6}, {"member": "cell 7, site 73, Ga 52 (3 O)", "r²SCAN": 15.2, "LAK": 15.9, "HSE06": 15.6}, {"member": "cell 7, site 89, Ga 28 (3 O)", "LAK": 16.5, "HSE06": 16.4}, {"member": "cell 7, site 97, Ga 26 (4 O)", "r²SCAN": 24.5, "LAK": 25.8, "HSE06": 25.5}, {"member": "cell 7, site 97, Ga 47 (3 O)", "r²SCAN": 8.2, "LAK": 7.9, "HSE06": 8.2}, {"r²SCAN": 23.2, "LAK": 24.4, "HSE06": 24.3}, {"member": "cell 8, site 122, Ga 29 (3 O)", "note": "Its form leaves a lasting rearrangement of the film.", "r²SCAN": 24.1, "LAK": 25.2, "HSE06": 25.2}, {"member": "cell 8, site 122, Ga 34 (3 O)", "note": "Its form leaves a lasting rearrangement of the film.", "r²SCAN": 25.1, "LAK": 25.6, "HSE06": 25.6}, {"member": "cell 8, site 164, Ga 19 (3 O)", "note": "Its form leaves a lasting rearrangement of the film.", "r²SCAN": 13.5, "HSE06": 14.4}]}, {"quantity": "the size of ¹¹⁵In's C_Q at a metal with a share of the trapped electrons at charge 0, in MHz", "methods_and_checks": ["Plane-wave PAW DFT in VASP 6.6.1, with the potentials In_d, Ga_d_GW, Zn, O and H, at 450 eV, in a periodic amorphous cell of about 72 metal atoms, made self-consistent at the one k-point (¼, ¼, ¼). Each run begins with a rough one in PBEsol, which in a charged cell gives a BRMIX warning, as it starts from neutral atoms. Every run is a single point at a structure that r²SCAN relaxed in our DFT code, in a cell that a learned potential had quenched. A defect's structure is a minimum from a search about one site. It needn't be the lowest there, nor its charge the stable one. Its O are matched to the perfect film's by the least movement, which also names any vacant site, and a distance from the defect is from the nearest of that site and its H. r²SCAN and LAK are meta-GGAs, and HSE06 is a screened hybrid. A quadrupole coupling, as NMR sees it, is C_Q = eQV_zz/h, where V_zz is the largest principal value in size of the electric field gradient at the nucleus, with the atoms at rest and no spin. η is that tensor's asymmetry, from 0 to 1, and near 1 the sign of C_Q means little. Q is 2.85783 for ²H, −25.58 for ¹⁷O, 772 for ¹¹⁵In, 107 for ⁷¹Ga and 122 for ⁶⁷Zn, in mb (Pyykkö, Mol. Phys. 116, 1328, 2018), the last good to 8%. The cores are frozen, so their polarisation is left out. The atoms described are any H, any hydroxyl's O, the nearest metal to any H on metal and, where electrons are trapped, the nearby metal or pair of metals whose spheres gain most s electrons in r²SCAN. Beside an H, those must also match the metals that hold the electrons in our DFT code. If that leaves no O or no metal, the most changed one is added, which is that within 4 Å whose 1s level the defect moves most, up or down. Against PySCF's r²SCAN with all electrons in 11 small molecules, the gradients at In, Ga and Zn were on average 10 to 12% too small with the usual potentials, and 2 to 4% with semicore ones, which free the next s and p shells. With either they were about 4% too small at O, and 3% too large at H. In four cells of amorphous InGaZnO₄, semicore potentials raised In's by 10%, Ga's by 9% and Zn's by 4%. No value here is corrected for that. In five defects' cells with the usual potentials, a cutoff of 600 eV or four k-points moved an element's in r²SCAN by under 1% on average. No larger cell was tried, and no second code has repeated a film. Against seven measured couplings of Zn, Ga and O in crystalline oxides and hydroxides, r²SCAN's median miss was 20%, which misses our bar of 15%, LAK's 20% and HSE06's 18%. r²SCAN's were 20 to 26% too small at three Ga, 43% at the one Zn, and up to 17% too large at three O. With semicore potentials, which we tried afterwards, its median miss was 18%. We found none at In or H, or in a film."], "members": [{"member": "cell 1, site 118, In 10 (4 O)", "r²SCAN": 304.0, "LAK": 304.0, "HSE06": 319.0}, {"r²SCAN": 213.0, "LAK": 225.0, "HSE06": 232.0}, {"note": "Its form leaves a lasting rearrangement of the film."}, {"note": "Its form leaves a lasting rearrangement of the film."}, {"note": "Its form leaves a lasting rearrangement of the film."}, {"member": "cell 2, site 80, In 1 (3 O)", "r²SCAN": 380.0, "LAK": 392.0, "HSE06": 407.0}, {"member": "cell 2, site 98, In 15 (4 O)", "r²SCAN": 339.0, "LAK": 350.0, "HSE06": 365.0}, {"member": "cell 3, site 106, In 2 (5 O)", "r²SCAN": 147.0, "LAK": 160.0, "HSE06": 164.0}, {"member": "cell 3, site 118, In 13 (5 O)", "r²SCAN": 265.0, "LAK": 270.0, "HSE06": 279.0}, {"member": "cell 3, site 150, In 17 (4 O)", "note": "Its form leaves a lasting rearrangement of the film.", "r²SCAN": 239.0, "LAK": 245.0, "HSE06": 256.0}, {"member": "cell 4, site 81, In 7 (4 O)", "r²SCAN": 356.0, "HSE06": 379.0}, {"member": "cell 5, site 151, In 17 (4 O)", "r²SCAN": 338.0, "LAK": 343.0, "HSE06": 361.0}, {"member": "cell 5, site 161, In 16 (3 O)", "r²SCAN": 331.0, "HSE06": 357.0}, {"member": "cell 6, site 110, In 5 (3 O)", "note": "Its form leaves a lasting rearrangement of the film.", "r²SCAN": 396.0, "LAK": 403.0, "HSE06": 417.0}, {"member": "cell 7, site 73, In 8 (4 O)", "r²SCAN": 264.0, "LAK": 273.0, "HSE06": 281.0}, {"member": "cell 8, site 91, In 6 (4 O)", "r²SCAN": 261.0, "LAK": 270.0, "HSE06": 280.0}]}, {"quantity": "the size of ¹⁷O's C_Q at the most changed O within 4 Å at charge 0, in MHz", "methods_and_checks": ["Plane-wave PAW DFT in VASP 6.6.1, with the potentials In_d, Ga_d_GW, Zn, O and H, at 450 eV, in a periodic amorphous cell of about 72 metal atoms, made self-consistent at the one k-point (¼, ¼, ¼). Each run begins with a rough one in PBEsol, which in a charged cell gives a BRMIX warning, as it starts from neutral atoms. Every run is a single point at a structure that r²SCAN relaxed in our DFT code, in a cell that a learned potential had quenched. A defect's structure is a minimum from a search about one site. It needn't be the lowest there, nor its charge the stable one. Its O are matched to the perfect film's by the least movement, which also names any vacant site, and a distance from the defect is from the nearest of that site and its H. r²SCAN and LAK are meta-GGAs, and HSE06 is a screened hybrid. A quadrupole coupling, as NMR sees it, is C_Q = eQV_zz/h, where V_zz is the largest principal value in size of the electric field gradient at the nucleus, with the atoms at rest and no spin. η is that tensor's asymmetry, from 0 to 1, and near 1 the sign of C_Q means little. Q is 2.85783 for ²H, −25.58 for ¹⁷O, 772 for ¹¹⁵In, 107 for ⁷¹Ga and 122 for ⁶⁷Zn, in mb (Pyykkö, Mol. Phys. 116, 1328, 2018), the last good to 8%. The cores are frozen, so their polarisation is left out. The atoms described are any H, any hydroxyl's O, the nearest metal to any H on metal and, where electrons are trapped, the nearby metal or pair of metals whose spheres gain most s electrons in r²SCAN. Beside an H, those must also match the metals that hold the electrons in our DFT code. If that leaves no O or no metal, the most changed one is added, which is that within 4 Å whose 1s level the defect moves most, up or down. Against PySCF's r²SCAN with all electrons in 11 small molecules, the gradients at In, Ga and Zn were on average 10 to 12% too small with the usual potentials, and 2 to 4% with semicore ones, which free the next s and p shells. With either they were about 4% too small at O, and 3% too large at H. In four cells of amorphous InGaZnO₄, semicore potentials raised In's by 10%, Ga's by 9% and Zn's by 4%. No value here is corrected for that. In five defects' cells with the usual potentials, a cutoff of 600 eV or four k-points moved an element's in r²SCAN by under 1% on average. No larger cell was tried, and no second code has repeated a film. Against seven measured couplings of Zn, Ga and O in crystalline oxides and hydroxides, r²SCAN's median miss was 20%, which misses our bar of 15%, LAK's 20% and HSE06's 18%. r²SCAN's were 20 to 26% too small at three Ga, 43% at the one Zn, and up to 17% too large at three O. With semicore potentials, which we tried afterwards, its median miss was 18%. We found none at In or H, or in a film."], "members": [{"member": "cell 1, site 118, O 159 (Ga2Zn)", "r²SCAN": 6.02, "LAK": 5.7, "HSE06": 6.18}, {"r²SCAN": 5.96, "LAK": 5.62, "HSE06": 6.12}, {"member": "cell 1, site 136, O 133 (InGa2Zn)", "r²SCAN": 2.66, "LAK": 2.54, "HSE06": 2.71}, {"note": "Its form leaves a lasting rearrangement of the film."}, {"member": "cell 2, site 124, O 83 (In2Ga)", "r²SCAN": 5.37, "LAK": 5.01, "HSE06": 5.54}, {"note": "Its form leaves a lasting rearrangement of the film."}, {"member": "cell 2, site 80, O 127 (InGaZn)", "r²SCAN": 5.25, "LAK": 4.9, "HSE06": 5.46}, {"member": "cell 2, site 98, O 106 (InGaZn)", "r²SCAN": 4.7, "LAK": 4.36, "HSE06": 4.89}, {"member": "cell 3, site 106, O 133 (InGa2)", "r²SCAN": 5.89, "LAK": 5.55}, {"member": "cell 3, site 118, O 87 (InGaZn2)", "r²SCAN": 2.44, "LAK": 2.32, "HSE06": 2.6}, {"member": "cell 3, site 125, O 79 (Ga2Zn)", "r²SCAN": 5.43, "LAK": 5.18, "HSE06": 5.6}, {"member": "cell 3, site 150, O 98 (InGaZn)", "note": "Its form leaves a lasting rearrangement of the film.", "r²SCAN": 5.1, "LAK": 4.74, "HSE06": 5.33}, {"member": "cell 4, site 139, O 152 (Ga2Zn)", "r²SCAN": 4.94, "LAK": 4.63, "HSE06": 5.12}, {"member": "cell 4, site 81, O 90 (In3Ga)", "r²SCAN": 4.51, "LAK": 4.3, "HSE06": 4.7}, {"r²SCAN": 6.24, "LAK": 5.83, "HSE06": 6.46}, {"member": "cell 4, site 90, O 92 (InGaZn2)", "r²SCAN": 2.9, "LAK": 2.81, "HSE06": 2.86}, {"member": "cell 5, site 151, O 112 (InGaZn)", "r²SCAN": 5.91, "LAK": 5.49, "HSE06": 6.13}, {"member": "cell 5, site 161, O 88 (InGaZn)", "r²SCAN": 5.26, "LAK": 4.9, "HSE06": 5.45}, {"member": "cell 5, site 163, O 156 (InGaZn2)", "r²SCAN": 1.77, "LAK": 1.66, "HSE06": 1.89}, {"member": "cell 6, site 110, O 93 (Ga2Zn)", "note": "Its form leaves a lasting rearrangement of the film.", "r²SCAN": 5.38, "LAK": 5.04, "HSE06": 5.54}, {"member": "cell 6, site 119, O 129 (In2Ga)", "r²SCAN": 3.38, "LAK": 3.2, "HSE06": 3.5}, {"member": "cell 6, site 138, O 137 (InGa2)", "r²SCAN": 4.16, "LAK": 3.83, "HSE06": 4.37}, {"member": "cell 6, site 161, O 72 (InGaZn)", "note": "Its form leaves a lasting rearrangement of the film.", "r²SCAN": 5.89, "LAK": 5.48, "HSE06": 6.08}, {"member": "cell 7, site 159, O 115 (Ga2Zn)", "r²SCAN": 5.89, "LAK": 5.6, "HSE06": 6.01}, {"member": "cell 7, site 73, O 136 (InGa2)", "r²SCAN": 5.78, "LAK": 5.44, "HSE06": 5.92}, {"member": "cell 7, site 89, O 89 (In2Ga)", "r²SCAN": 6.38, "LAK": 5.93, "HSE06": 6.64}, {"member": "cell 7, site 97, O 95 (Ga3Zn)", "r²SCAN": 2.75, "LAK": 2.63}, {"r²SCAN": 6.11, "LAK": 5.7, "HSE06": 6.32}, {"member": "cell 8, site 122, O 111 (Ga2)", "note": "Its form leaves a lasting rearrangement of the film.", "r²SCAN": 7.43, "LAK": 6.97, "HSE06": 7.72}, {"member": "cell 8, site 164, O 72 (InGaZn)", "note": "Its form leaves a lasting rearrangement of the film.", "r²SCAN": 4.15, "LAK": 3.83, "HSE06": 4.38}, {"member": "cell 8, site 91, O 74 (Ga2Zn2)", "r²SCAN": 5.42, "LAK": 5.06, "HSE06": 5.54}]}, {"quantity": "the size of ¹⁷O's C_Q at the most changed O within 4 Å at charge +2, in MHz", "methods_and_checks": ["Plane-wave PAW DFT in VASP 6.6.1, with the potentials In_d, Ga_d_GW, Zn, O and H, at 450 eV, in a periodic amorphous cell of about 72 metal atoms, made self-consistent at the one k-point (¼, ¼, ¼). Each run begins with a rough one in PBEsol, which in a charged cell gives a BRMIX warning, as it starts from neutral atoms. Every run is a single point at a structure that r²SCAN relaxed in our DFT code, in a cell that a learned potential had quenched. A defect's structure is a minimum from a search about one site. It needn't be the lowest there, nor its charge the stable one. Its O are matched to the perfect film's by the least movement, which also names any vacant site, and a distance from the defect is from the nearest of that site and its H. r²SCAN and LAK are meta-GGAs, and HSE06 is a screened hybrid. A quadrupole coupling, as NMR sees it, is C_Q = eQV_zz/h, where V_zz is the largest principal value in size of the electric field gradient at the nucleus, with the atoms at rest and no spin. η is that tensor's asymmetry, from 0 to 1, and near 1 the sign of C_Q means little. Q is 2.85783 for ²H, −25.58 for ¹⁷O, 772 for ¹¹⁵In, 107 for ⁷¹Ga and 122 for ⁶⁷Zn, in mb (Pyykkö, Mol. Phys. 116, 1328, 2018), the last good to 8%. The cores are frozen, so their polarisation is left out. The atoms described are any H, any hydroxyl's O, the nearest metal to any H on metal and, where electrons are trapped, the nearby metal or pair of metals whose spheres gain most s electrons in r²SCAN. Beside an H, those must also match the metals that hold the electrons in our DFT code. If that leaves no O or no metal, the most changed one is added, which is that within 4 Å whose 1s level the defect moves most, up or down. Against PySCF's r²SCAN with all electrons in 11 small molecules, the gradients at In, Ga and Zn were on average 10 to 12% too small with the usual potentials, and 2 to 4% with semicore ones, which free the next s and p shells. With either they were about 4% too small at O, and 3% too large at H. In four cells of amorphous InGaZnO₄, semicore potentials raised In's by 10%, Ga's by 9% and Zn's by 4%. No value here is corrected for that. In five defects' cells with the usual potentials, a cutoff of 600 eV or four k-points moved an element's in r²SCAN by under 1% on average. No larger cell was tried, and no second code has repeated a film. Against seven measured couplings of Zn, Ga and O in crystalline oxides and hydroxides, r²SCAN's median miss was 20%, which misses our bar of 15%, LAK's 20% and HSE06's 18%. r²SCAN's were 20 to 26% too small at three Ga, 43% at the one Zn, and up to 17% too large at three O. With semicore potentials, which we tried afterwards, its median miss was 18%. We found none at In or H, or in a film."], "members": [{"member": "cell 1, site 118, O 159 (Ga2Zn)", "r²SCAN": 5.92, "LAK": 5.66, "HSE06": 6.08}, {"r²SCAN": 3.7, "LAK": 3.63, "HSE06": 3.76}, {"member": "cell 1, site 136, O 77 (InGa2)", "r²SCAN": 5.67, "LAK": 5.38, "HSE06": 5.86}, {"note": "Its form leaves a lasting rearrangement of the film.", "r²SCAN": 2.01, "LAK": 1.88, "HSE06": 2.09}, {"member": "cell 2, site 124, O 105 (In2Ga)", "note": "Its form leaves a lasting rearrangement of the film. Its form lies over another that a wider search found at its site.", "r²SCAN": 4.72, "LAK": 4.45, "HSE06": 4.93}, {"member": "cell 2, site 124, from a later search, O 75 (InGa2Zn)", "r²SCAN": 3.38, "LAK": 3.22, "HSE06": 3.54}, {"member": "cell 2, site 80, O 127 (InGaZn)", "note": "Its form leaves a lasting rearrangement of the film.", "r²SCAN": 5.37, "LAK": 4.99}, {"member": "cell 2, site 98, O 99 (GaZn2)"}, {"member": "cell 3, site 106, O 73 (Ga3)", "r²SCAN": 5.1, "LAK": 4.75, "HSE06": 5.34}, {"member": "cell 3, site 118, O 97 (In2Ga)", "note": "Its form leaves a lasting rearrangement of the film.", "r²SCAN": 4.31, "LAK": 4.11, "HSE06": 4.43}, {"member": "cell 3, site 125, O 141 (InGa2Zn)", "r²SCAN": 3.37, "LAK": 3.16, "HSE06": 3.55}, {"member": "cell 3, site 150, O 107 (In2Ga2)", "note": "Its form lies over another that a wider search found at its site.", "r²SCAN": 3.75, "LAK": 3.64, "HSE06": 3.87}, {"member": "cell 4, site 139, O 152 (Ga2Zn)", "note": "Its form leaves a lasting rearrangement of the film.", "r²SCAN": 5.58, "LAK": 5.11, "HSE06": 5.8}, {"member": "cell 4, site 81, O 90 (In3Ga)", "note": "Its form leaves a lasting rearrangement of the film.", "r²SCAN": 2.98, "LAK": 2.9, "HSE06": 3.08}, {"member": "cell 4, site 84, O 136 (Ga2Zn)", "note": "Its form leaves a lasting rearrangement of the film.", "r²SCAN": 5.32, "LAK": 4.97, "HSE06": 5.53}, {"member": "cell 4, site 90, O 92 (InGaZn2)", "r²SCAN": 3.25, "LAK": 3.13, "HSE06": 3.34}, {"member": "cell 5, site 151, O 123 (Ga2Zn2)", "r²SCAN": 4.26, "LAK": 4.06, "HSE06": 4.38}, {"r²SCAN": 1.32, "LAK": 1.36, "HSE06": 1.31}, {"member": "cell 5, site 161, O 110 (Ga2Zn)", "r²SCAN": 5.58, "LAK": 5.13, "HSE06": 5.79}, {"member": "cell 5, site 163, O 156 (InGaZn2)", "r²SCAN": 1.86, "HSE06": 1.97}, {"member": "cell 6, site 110, O 146 (InGa2Zn)", "note": "Its form leaves a lasting rearrangement of the film. Its form lies over another that a wider search found at its site. Its form relaxes to another structure in HSE06.", "r²SCAN": 3.27, "LAK": 3.23, "HSE06": 3.34}, {"member": "cell 6, site 119, O 87 (Ga2Zn)", "r²SCAN": 6.62, "LAK": 6.24, "HSE06": 6.8}, {"member": "cell 6, site 138, O 73 (In2Ga)", "r²SCAN": 6.16, "LAK": 5.75, "HSE06": 6.38}, {"member": "cell 6, site 161, O 79 (GaZn2)", "LAK": 5.36, "HSE06": 5.73}, {"member": "cell 7, site 159, O 83 (InGa2)", "r²SCAN": 5.14, "LAK": 4.84, "HSE06": 5.3}, {"member": "cell 7, site 73, O 81 (InGa2)", "note": "Its form leaves a lasting rearrangement of the film.", "r²SCAN": 4.54, "LAK": 4.26, "HSE06": 4.75}, {"member": "cell 7, site 89, O 130 (InGaZn)", "r²SCAN": 5.16, "LAK": 4.98, "HSE06": 5.3}, {"member": "cell 7, site 97, O 112 (In2GaZn)", "r²SCAN": 3.26, "LAK": 3.13, "HSE06": 3.34}, {"member": "cell 8, site 122, O 111 (Ga3)", "note": "Its form leaves a lasting rearrangement of the film. Its form relaxes to another structure in HSE06.", "r²SCAN": 5.85, "LAK": 5.47, "HSE06": 6.07}, {"member": "cell 8, site 164, O 115 (Ga3)", "note": "Its form lies over another that a wider search found at its site.", "r²SCAN": 6.32, "LAK": 6.03, "HSE06": 6.45}, {"member": "cell 8, site 164, from a later search, O 163 (Ga2Zn2)", "note": "Its form leaves a lasting rearrangement of the film.", "r²SCAN": 2.11, "LAK": 1.94, "HSE06": 2.24}, {"member": "cell 8, site 91, O 74 (Ga2Zn2)", "note": "Its form leaves a lasting rearrangement of the film.", "r²SCAN": 5.03, "LAK": 4.76, "HSE06": 5.12}]}, {"quantity": "the size of ⁶⁷Zn's C_Q at the most changed metal within 4 Å at charge +2, in MHz", "methods_and_checks": ["Plane-wave PAW DFT in VASP 6.6.1, with the potentials In_d, Ga_d_GW, Zn, O and H, at 450 eV, in a periodic amorphous cell of about 72 metal atoms, made self-consistent at the one k-point (¼, ¼, ¼). Each run begins with a rough one in PBEsol, which in a charged cell gives a BRMIX warning, as it starts from neutral atoms. Every run is a single point at a structure that r²SCAN relaxed in our DFT code, in a cell that a learned potential had quenched. A defect's structure is a minimum from a search about one site. It needn't be the lowest there, nor its charge the stable one. Its O are matched to the perfect film's by the least movement, which also names any vacant site, and a distance from the defect is from the nearest of that site and its H. r²SCAN and LAK are meta-GGAs, and HSE06 is a screened hybrid. A quadrupole coupling, as NMR sees it, is C_Q = eQV_zz/h, where V_zz is the largest principal value in size of the electric field gradient at the nucleus, with the atoms at rest and no spin. η is that tensor's asymmetry, from 0 to 1, and near 1 the sign of C_Q means little. Q is 2.85783 for ²H, −25.58 for ¹⁷O, 772 for ¹¹⁵In, 107 for ⁷¹Ga and 122 for ⁶⁷Zn, in mb (Pyykkö, Mol. Phys. 116, 1328, 2018), the last good to 8%. The cores are frozen, so their polarisation is left out. The atoms described are any H, any hydroxyl's O, the nearest metal to any H on metal and, where electrons are trapped, the nearby metal or pair of metals whose spheres gain most s electrons in r²SCAN. Beside an H, those must also match the metals that hold the electrons in our DFT code. If that leaves no O or no metal, the most changed one is added, which is that within 4 Å whose 1s level the defect moves most, up or down. Against PySCF's r²SCAN with all electrons in 11 small molecules, the gradients at In, Ga and Zn were on average 10 to 12% too small with the usual potentials, and 2 to 4% with semicore ones, which free the next s and p shells. With either they were about 4% too small at O, and 3% too large at H. In four cells of amorphous InGaZnO₄, semicore potentials raised In's by 10%, Ga's by 9% and Zn's by 4%. No value here is corrected for that. In five defects' cells with the usual potentials, a cutoff of 600 eV or four k-points moved an element's in r²SCAN by under 1% on average. No larger cell was tried, and no second code has repeated a film. Against seven measured couplings of Zn, Ga and O in crystalline oxides and hydroxides, r²SCAN's median miss was 20%, which misses our bar of 15%, LAK's 20% and HSE06's 18%. r²SCAN's were 20 to 26% too small at three Ga, 43% at the one Zn, and up to 17% too large at three O. With semicore potentials, which we tried afterwards, its median miss was 18%. We found none at In or H, or in a film."], "members": [{"member": "cell 1, site 118, Zn 70 (4 O)", "r²SCAN": 37.5, "LAK": 37.8, "HSE06": 39.2}, {"member": "cell 1, site 136, Zn 59 (4 O)", "r²SCAN": 27.5, "LAK": 27.8, "HSE06": 27.8}, {"member": "cell 2, site 124, Zn 64 (3 O)", "note": "Its form leaves a lasting rearrangement of the film. Its form lies over another that a wider search found at its site.", "r²SCAN": 56.0, "LAK": 56.9, "HSE06": 56.6}, {"member": "cell 3, site 118, Zn 62 (4 O)", "note": "Its form leaves a lasting rearrangement of the film.", "r²SCAN": 31.7, "LAK": 32.4, "HSE06": 32.1}, {"member": "cell 4, site 90, Zn 59 (3 O)", "r²SCAN": 46.1, "LAK": 46.9, "HSE06": 47.0}, {"member": "cell 5, site 151, Zn 66 (4 O)", "r²SCAN": 47.1, "LAK": 47.7, "HSE06": 48.3}, {"r²SCAN": 60.6, "LAK": 61.5, "HSE06": 60.9}, {"member": "cell 5, site 163, Zn 59 (4 O)", "r²SCAN": 36.5, "LAK": 37.2, "HSE06": 36.9}, {"member": "cell 6, site 119, Zn 55 (3 O)", "r²SCAN": 50.9, "LAK": 51.5, "HSE06": 52.0}, {"member": "cell 6, site 161, Zn 59 (3 O)", "r²SCAN": 59.3, "LAK": 60.2, "HSE06": 59.7}, {"member": "cell 8, site 91, Zn 56 (4 O)", "note": "Its form leaves a lasting rearrangement of the film.", "r²SCAN": 22.0, "LAK": 22.5, "HSE06": 22.3}]}, {"quantity": "the size of ⁷¹Ga's C_Q at the most changed metal within 4 Å at charge +2, in MHz", "methods_and_checks": ["Plane-wave PAW DFT in VASP 6.6.1, with the potentials In_d, Ga_d_GW, Zn, O and H, at 450 eV, in a periodic amorphous cell of about 72 metal atoms, made self-consistent at the one k-point (¼, ¼, ¼). Each run begins with a rough one in PBEsol, which in a charged cell gives a BRMIX warning, as it starts from neutral atoms. Every run is a single point at a structure that r²SCAN relaxed in our DFT code, in a cell that a learned potential had quenched. A defect's structure is a minimum from a search about one site. It needn't be the lowest there, nor its charge the stable one. Its O are matched to the perfect film's by the least movement, which also names any vacant site, and a distance from the defect is from the nearest of that site and its H. r²SCAN and LAK are meta-GGAs, and HSE06 is a screened hybrid. A quadrupole coupling, as NMR sees it, is C_Q = eQV_zz/h, where V_zz is the largest principal value in size of the electric field gradient at the nucleus, with the atoms at rest and no spin. η is that tensor's asymmetry, from 0 to 1, and near 1 the sign of C_Q means little. Q is 2.85783 for ²H, −25.58 for ¹⁷O, 772 for ¹¹⁵In, 107 for ⁷¹Ga and 122 for ⁶⁷Zn, in mb (Pyykkö, Mol. Phys. 116, 1328, 2018), the last good to 8%. The cores are frozen, so their polarisation is left out. The atoms described are any H, any hydroxyl's O, the nearest metal to any H on metal and, where electrons are trapped, the nearby metal or pair of metals whose spheres gain most s electrons in r²SCAN. Beside an H, those must also match the metals that hold the electrons in our DFT code. If that leaves no O or no metal, the most changed one is added, which is that within 4 Å whose 1s level the defect moves most, up or down. Against PySCF's r²SCAN with all electrons in 11 small molecules, the gradients at In, Ga and Zn were on average 10 to 12% too small with the usual potentials, and 2 to 4% with semicore ones, which free the next s and p shells. With either they were about 4% too small at O, and 3% too large at H. In four cells of amorphous InGaZnO₄, semicore potentials raised In's by 10%, Ga's by 9% and Zn's by 4%. No value here is corrected for that. In five defects' cells with the usual potentials, a cutoff of 600 eV or four k-points moved an element's in r²SCAN by under 1% on average. No larger cell was tried, and no second code has repeated a film. Against seven measured couplings of Zn, Ga and O in crystalline oxides and hydroxides, r²SCAN's median miss was 20%, which misses our bar of 15%, LAK's 20% and HSE06's 18%. r²SCAN's were 20 to 26% too small at three Ga, 43% at the one Zn, and up to 17% too large at three O. With semicore potentials, which we tried afterwards, its median miss was 18%. We found none at In or H, or in a film."], "members": [{"r²SCAN": 9.5, "LAK": 9.5, "HSE06": 10.1}, {"note": "Its form leaves a lasting rearrangement of the film.", "r²SCAN": 28.9, "LAK": 29.1, "HSE06": 29.6}, {"member": "cell 2, site 98, Ga 49 (4 O)"}, {"member": "cell 3, site 125, Ga 40 (4 O)", "r²SCAN": 51.5, "LAK": 51.6, "HSE06": 53.1}, {"member": "cell 3, site 150, Ga 34 (4 O)", "note": "Its form lies over another that a wider search found at its site.", "r²SCAN": 22.8, "LAK": 22.9, "HSE06": 23.8}, {"member": "cell 4, site 139, Ga 29 (4 O)", "note": "Its form leaves a lasting rearrangement of the film.", "r²SCAN": 28.6, "LAK": 28.8, "HSE06": 30.0}, {"member": "cell 4, site 84, Ga 35 (4 O)", "note": "Its form leaves a lasting rearrangement of the film.", "r²SCAN": 45.3, "LAK": 45.4, "HSE06": 47.1}, {"member": "cell 5, site 161, Ga 31 (4 O)", "r²SCAN": 36.6, "LAK": 36.8, "HSE06": 38.2}, {"member": "cell 6, site 138, Ga 51 (4 O)", "r²SCAN": 32.5, "LAK": 32.5, "HSE06": 33.8}, {"member": "cell 7, site 159, Ga 45 (5 O)", "r²SCAN": 31.9, "LAK": 32.0, "HSE06": 33.1}, {"member": "cell 7, site 73, Ga 34 (5 O)", "note": "Its form leaves a lasting rearrangement of the film.", "r²SCAN": 16.1, "LAK": 16.2, "HSE06": 16.6}, {"member": "cell 7, site 89, Ga 28 (3 O)", "r²SCAN": 55.1, "LAK": 55.1, "HSE06": 58.0}, {"member": "cell 7, site 97, Ga 47 (5 O)", "r²SCAN": 17.5, "LAK": 17.7, "HSE06": 18.2}, {"member": "cell 8, site 122, Ga 29 (4 O)", "note": "Its form leaves a lasting rearrangement of the film. Its form relaxes to another structure in HSE06.", "r²SCAN": 32.9, "LAK": 32.7, "HSE06": 34.0}, {"member": "cell 8, site 164, Ga 19 (4 O)", "note": "Its form lies over another that a wider search found at its site.", "r²SCAN": 25.4, "LAK": 25.3, "HSE06": 26.3}, {"member": "cell 8, site 164, from a later search, Ga 27 (4 O)", "note": "Its form leaves a lasting rearrangement of the film.", "r²SCAN": 15.1, "LAK": 15.1, "HSE06": 15.9}]}, {"quantity": "the size of ¹¹⁵In's C_Q at the most changed metal within 4 Å at charge +2, in MHz", "methods_and_checks": ["Plane-wave PAW DFT in VASP 6.6.1, with the potentials In_d, Ga_d_GW, Zn, O and H, at 450 eV, in a periodic amorphous cell of about 72 metal atoms, made self-consistent at the one k-point (¼, ¼, ¼). Each run begins with a rough one in PBEsol, which in a charged cell gives a BRMIX warning, as it starts from neutral atoms. Every run is a single point at a structure that r²SCAN relaxed in our DFT code, in a cell that a learned potential had quenched. A defect's structure is a minimum from a search about one site. It needn't be the lowest there, nor its charge the stable one. Its O are matched to the perfect film's by the least movement, which also names any vacant site, and a distance from the defect is from the nearest of that site and its H. r²SCAN and LAK are meta-GGAs, and HSE06 is a screened hybrid. A quadrupole coupling, as NMR sees it, is C_Q = eQV_zz/h, where V_zz is the largest principal value in size of the electric field gradient at the nucleus, with the atoms at rest and no spin. η is that tensor's asymmetry, from 0 to 1, and near 1 the sign of C_Q means little. Q is 2.85783 for ²H, −25.58 for ¹⁷O, 772 for ¹¹⁵In, 107 for ⁷¹Ga and 122 for ⁶⁷Zn, in mb (Pyykkö, Mol. Phys. 116, 1328, 2018), the last good to 8%. The cores are frozen, so their polarisation is left out. The atoms described are any H, any hydroxyl's O, the nearest metal to any H on metal and, where electrons are trapped, the nearby metal or pair of metals whose spheres gain most s electrons in r²SCAN. Beside an H, those must also match the metals that hold the electrons in our DFT code. If that leaves no O or no metal, the most changed one is added, which is that within 4 Å whose 1s level the defect moves most, up or down. Against PySCF's r²SCAN with all electrons in 11 small molecules, the gradients at In, Ga and Zn were on average 10 to 12% too small with the usual potentials, and 2 to 4% with semicore ones, which free the next s and p shells. With either they were about 4% too small at O, and 3% too large at H. In four cells of amorphous InGaZnO₄, semicore potentials raised In's by 10%, Ga's by 9% and Zn's by 4%. No value here is corrected for that. In five defects' cells with the usual potentials, a cutoff of 600 eV or four k-points moved an element's in r²SCAN by under 1% on average. No larger cell was tried, and no second code has repeated a film. Against seven measured couplings of Zn, Ga and O in crystalline oxides and hydroxides, r²SCAN's median miss was 20%, which misses our bar of 15%, LAK's 20% and HSE06's 18%. r²SCAN's were 20 to 26% too small at three Ga, 43% at the one Zn, and up to 17% too large at three O. With semicore potentials, which we tried afterwards, its median miss was 18%. We found none at In or H, or in a film."], "members": [{"member": "cell 2, site 124, from a later search, In 9 (4 O)", "r²SCAN": 183.0, "LAK": 179.0, "HSE06": 192.0}, {"member": "cell 2, site 80, In 13 (5 O)", "note": "Its form leaves a lasting rearrangement of the film.", "r²SCAN": 233.0, "LAK": 232.0, "HSE06": 247.0}, {"member": "cell 3, site 106, In 4 (5 O)", "r²SCAN": 195.0, "LAK": 192.0, "HSE06": 207.0}, {"member": "cell 4, site 81, In 2 (5 O)", "note": "Its form leaves a lasting rearrangement of the film.", "r²SCAN": 156.0, "LAK": 154.0, "HSE06": 167.0}, {"member": "cell 6, site 110, In 5 (5 O)", "note": "Its form leaves a lasting rearrangement of the film. Its form lies over another that a wider search found at its site. Its form relaxes to another structure in HSE06.", "r²SCAN": 304.0, "LAK": 298.0, "HSE06": 322.0}]}, {"quantity": "the size of ⁶⁷Zn's C_Q at a metal with a share of the trapped electrons at charge 0, in MHz", "methods_and_checks": ["Plane-wave PAW DFT in VASP 6.6.1, with the potentials In_d, Ga_d_GW, Zn, O and H, at 450 eV, in a periodic amorphous cell of about 72 metal atoms, made self-consistent at the one k-point (¼, ¼, ¼). Each run begins with a rough one in PBEsol, which in a charged cell gives a BRMIX warning, as it starts from neutral atoms. Every run is a single point at a structure that r²SCAN relaxed in our DFT code, in a cell that a learned potential had quenched. A defect's structure is a minimum from a search about one site. It needn't be the lowest there, nor its charge the stable one. Its O are matched to the perfect film's by the least movement, which also names any vacant site, and a distance from the defect is from the nearest of that site and its H. r²SCAN and LAK are meta-GGAs, and HSE06 is a screened hybrid. A quadrupole coupling, as NMR sees it, is C_Q = eQV_zz/h, where V_zz is the largest principal value in size of the electric field gradient at the nucleus, with the atoms at rest and no spin. η is that tensor's asymmetry, from 0 to 1, and near 1 the sign of C_Q means little. Q is 2.85783 for ²H, −25.58 for ¹⁷O, 772 for ¹¹⁵In, 107 for ⁷¹Ga and 122 for ⁶⁷Zn, in mb (Pyykkö, Mol. Phys. 116, 1328, 2018), the last good to 8%. The cores are frozen, so their polarisation is left out. The atoms described are any H, any hydroxyl's O, the nearest metal to any H on metal and, where electrons are trapped, the nearby metal or pair of metals whose spheres gain most s electrons in r²SCAN. Beside an H, those must also match the metals that hold the electrons in our DFT code. If that leaves no O or no metal, the most changed one is added, which is that within 4 Å whose 1s level the defect moves most, up or down. Against PySCF's r²SCAN with all electrons in 11 small molecules, the gradients at In, Ga and Zn were on average 10 to 12% too small with the usual potentials, and 2 to 4% with semicore ones, which free the next s and p shells. With either they were about 4% too small at O, and 3% too large at H. In four cells of amorphous InGaZnO₄, semicore potentials raised In's by 10%, Ga's by 9% and Zn's by 4%. No value here is corrected for that. In five defects' cells with the usual potentials, a cutoff of 600 eV or four k-points moved an element's in r²SCAN by under 1% on average. No larger cell was tried, and no second code has repeated a film. Against seven measured couplings of Zn, Ga and O in crystalline oxides and hydroxides, r²SCAN's median miss was 20%, which misses our bar of 15%, LAK's 20% and HSE06's 18%. r²SCAN's were 20 to 26% too small at three Ga, 43% at the one Zn, and up to 17% too large at three O. With semicore potentials, which we tried afterwards, its median miss was 18%. We found none at In or H, or in a film."], "members": [{"member": "cell 4, site 90, Zn 67 (3 O)", "r²SCAN": 19.1, "LAK": 19.8, "HSE06": 20.3}, {"member": "cell 7, site 89, Zn 54 (3 O)", "r²SCAN": 12.1, "LAK": 12.3, "HSE06": 12.5}, {"r²SCAN": 27.9, "LAK": 28.8, "HSE06": 29.7}, {"member": "cell 8, site 164, Zn 64 (3 O)", "note": "Its form leaves a lasting rearrangement of the film.", "r²SCAN": 17.3, "LAK": 17.1, "HSE06": 17.6}]}]}